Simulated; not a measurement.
{"material": "amorphous Al₀.₉Hf₀.₁O₁.₅₅ on monolayer MoS₂", "family": "amorphous insulators on monolayer channels", "design": {"channel": "MoS2", "host": "Al", "guest": "Hf", "share": 0.1, "nitrogen": 0}, "what": "one periodic stack of amorphous Al₀.₉Hf₀.₁O₁.₅₅ and monolayer MoS₂, with two interfaces", "formula": "Al46Hf5Mo12H8O83S24", "method": "A stack is periodic, with one perfect trigonal prismatic sheet of 12 formula units between the two faces of a film of the insulator. The film was melted and quenched alone by the learned potential PET-MAD, with every mass set to 25 u, and four hydrogens on each face, which extra anions balance (two H₂O in an oxide). Restraints kept it within 21 Å, the anions apart, and each hydrogen on an anion near its face. That potential, with D3's dispersion, laid the sheet on the film and set the stack's height. Then r²SCAN+rVV10 relaxed its atoms for up to about eight steps at Γ, and r²SCAN at one other k-point lined up the sheet and the film's middle by the potentials at their atoms. The insulator's edges are medians over 6 cells of the glass alone, which PET-MAD quenched and r²SCAN relaxed. They are from PBE0 with 1/ε∞ of exact exchange, in one snapshot of PET-MAD's zero-point and 300 K vibrations. The sheet is cut from the 2H crystal, as r²SCAN+rVV10 relaxes that. Its edges are the free sheet's in HSE06, each moved as spin–orbit coupling moves r²SCAN's. The code is our DFT code, but for the crystal, the spin–orbit shifts and the glass's ε∞, which are VASP's.", "check_against_measurements": {"summary": "This method failed its check, against 20 barriers for holes by photoemission on MoS₂ and WS₂ of one or more layers. A change of insulator was 1.31 eV off (root mean square), where 0.5 was allowed and predicting no change gives 1.28. The values were 1.0 eV off, and the worst, one each of TiO₂ and ZnO, 2.5 eV. Three changes of channel on silica were 0.95 eV off, against 0.57. Six conduction edges by internal photoemission were from 0.4 eV too low to 1.4 eV too high. These figures are from before hydrogen was tethered to the anions in the melt. The channel's gap, which the barrier for electrons subtracts, is unchecked, as are the density, the permittivity and the bonds.", "properties": {}}, "caveats": ["The barriers rest on the dipoles of the film's faces, which the potential and the assumed amount of hydrogen set, and the standard errors leave that out. The potential feels no long-range field, and nothing keeps a film unpolarised. So a stack's barriers are for the film's middle, between faces whose own can differ by 2 eV. An insulator that is grown on a sheet may meet it quite differently, and its screening of the sheet's gap isn't included.", "A stack has a gap if r²SCAN gives it over 0.3 eV at its one k-point. The others are averaged in, and the mean is unsound if they are the majority.", "By our own rule, a cell is partly crystallised if its cations' strongest Bragg peak is over half a perfect crystal's. Glassy ones have 0.15 to 0.4 of it, and some lie between.", "The hybrid's gaps of these glasses can miss those of real films by about 2 eV either way. Silica's is 9.9 eV against a measured 8.9 (Afanas'ev and Stesmans, 2000).", "The quick quench leaves defects in some films, such as molecules of water, or silicon with under four anions."], "against_photoemission": "This very pair wasn't compared. In the check's Al₂O₃ on monolayer MoS₂, the insulator's conduction edge over the channel's valence edge is 0.31 eV above one group's measured value, and the barrier for holes is 0.61 eV below one group's measured value. In the check's Al₂O₃ on multilayer MoS₂, the barrier for holes is within 0.1 eV of the median of 2 series of measurements (whose values span 0.0 eV). This design may miss by another amount.", "this_stack": {"electron_barrier_ev": 2.34, "hole_barrier_ev": 2.678, "r2scan_gap_at_one_k_point_ev": 2.127}, "mean_of_all_stacks": {"electron_barrier_ev": 2.239, "hole_barrier_ev": 2.779, "percent_with_a_gap": 100.0}, "partly_crystallised": false, "strongest_bragg_peak_of_the_cations": 0.214, "closest_pair_across_without_hydrogen": {"atoms": "S–O", "angstrom": 2.99}, "hydrogens_on_no_anion": 0, "oxygens_with_two_or_more_hydrogens": 1, "quench_ps": 13.8, "structure_from_learned_potential": {"lattice_angstrom": [[11.0, 0.0, 0.0], [-5.5, 9.526, 0.0], [0.0, 0.0, 25.47]], "sites_fractional": [["Mo", 0.1571, 0.6593, 0.0679], ["S", 0.8228, 0.3257, 0.0072], ["S", 0.8244, 0.3264, 0.1293], ["Mo", 0.3243, 0.9929, 0.0686], ["S", 0.9903, 0.6588, 0.0072], ["S", 0.9911, 0.659, 0.1293], ["Mo", 0.1571, 0.1587, 0.068], ["S", 0.8235, 0.8252, 0.008], ["S", 0.8246, 0.827, 0.1281], ["Mo", 0.3231, 0.4915, 0.0677], ["S", 0.9907, 0.1589, 0.0068], ["S", 0.991, 0.1601, 0.129], ["Mo", 0.4908, 0.8265, 0.0684], ["S", 0.1571, 0.4929, 0.0065], ["S", 0.1568, 0.4931, 0.1281], ["Mo", 0.4904, 0.3253, 0.0685], ["S", 0.158, 0.9925, 0.0073], ["S", 0.1574, 0.9931, 0.1293], ["Mo", 0.6564, 0.6574, 0.0682], ["S", 0.3242, 0.3249, 0.007], ["S", 0.3227, 0.3253, 0.1291], ["Mo", 0.8239, 0.994, 0.0681], ["S", 0.4907, 0.6595, 0.0071], ["S", 0.4898, 0.6584, 0.1289], ["Mo", 0.6569, 0.1594, 0.0686], ["S", 0.3244, 0.8267, 0.0074], ["S", 0.3236, 0.8253, 0.1294], ["Mo", 0.8237, 0.4923, 0.0684], ["S", 0.4907, 0.1592, 0.0076], ["S", 0.4908, 0.1599, 0.1298], ["Mo", 0.992, 0.8257, 0.0682], ["S", 0.6569, 0.4914, 0.0073], ["S", 0.657, 0.492, 0.1294], ["Mo", 0.9902, 0.3258, 0.0678], ["S", 0.6571, 0.9934, 0.0073], ["S", 0.6574, 0.9933, 0.1295], ["Al", 0.1264, 0.7333, 0.4535], ["O", 0.2393, 0.3673, 0.505], ["Hf", 0.504, 0.5561, 0.3785], ["Al", 0.7501, 0.1925, 0.3457], ["O", 0.4591, 0.4773, 0.2455], ["Al", 0.2359, 0.5204, 0.4793], ["O", 0.2805, 0.4519, 0.4136], ["Al", 0.4456, 0.0697, 0.3118], ["O", 0.2793, 0.4581, 0.655], ["Al", 0.7585, 0.1737, 0.6719], ["Al", 0.8623, 0.0995, 0.7514], ["O", 0.0988, 0.0269, 0.3478], ["O", 0.4639, 0.367, 0.4407], ["O", 0.6961, 0.9996, 0.7085], ["O", 0.215, 0.9446, 0.7146], ["Al", 0.1251, 0.6816, 0.3282], ["O", 0.933, 0.6142, 0.3215], ["O", 0.0824, 0.4328, 0.7524], ["Al", 0.5903, 0.6622, 0.2606], ["Al", 0.3323, 0.1785, 0.5763], ["O", 0.6951, 0.4248, 0.5083], ["O", 0.3531, 0.0957, 0.3654], ["O", 0.4656, 0.3678, 0.5503], ["Al", 0.5072, 0.355, 0.2723], ["O", 0.511, 0.727, 0.7404], ["O", 0.0127, 0.2322, 0.397], ["O", 0.2063, 0.3095, 0.316], ["O", 0.854, 0.3766, 0.6775], ["Al", 0.096, 0.0035, 0.7222], ["Al", 0.5097, 0.8814, 0.7193], ["O", 0.7294, 0.6679, 0.4915], ["O", 0.6835, 0.4299, 0.2646], ["O", 0.0827, 0.5164, 0.3597], ["Al", 0.4114, 0.794, 0.5041], ["Hf", 0.659, 0.5385, 0.5667], ["O", 0.1201, 0.741, 0.5302], ["Al", 0.7328, 0.8252, 0.4683], ["O", 0.1837, 0.1386, 0.4312], ["O", 0.8008, 0.2272, 0.7729], ["O", 0.3779, 0.125, 0.5176], ["O", 0.8878, 0.9168, 0.8938], ["O", 0.0487, 0.125, 0.761], ["Al", 0.7903, 0.0244, 0.5713], ["Al", 0.9111, 0.714, 0.7609], ["O", 0.2726, 0.7336, 0.7403], ["O", 0.9607, 0.1844, 0.5713], ["O", 0.6968, 0.9029, 0.5221], ["O", 0.604, 0.2135, 0.335], ["Al", 0.3305, 0.826, 0.8048], ["Al", 0.5169, 0.2873, 0.4942], ["O", 0.2585, 0.9211, 0.8337], ["O", 0.4576, 0.9933, 0.2507], ["Al", 0.2307, 0.8099, 0.6863], ["O", 0.6788, 0.079, 0.6086], ["O", 0.3189, 0.4594, 0.752], ["Al", 0.7749, 0.5526, 0.4594], ["O", 0.5702, 0.2089, 0.4432], ["O", 0.4971, 0.9625, 0.7784], ["O", 0.4162, 0.8862, 0.6624], ["O", 0.529, 0.2112, 0.8115], ["O", 0.1611, 0.0075, 0.5755], ["O", 0.7108, 0.4791, 0.3953], ["O", 0.3895, 0.5833, 0.327], ["Al", 0.5499, 0.8881, 0.3933], ["O", 0.8801, 0.9354, 0.4325], ["O", 0.4596, 0.36, 0.3423], ["O", 0.4841, 0.3739, 0.697], ["O", 0.2983, 0.6682, 0.8312], ["O", 0.8403, 0.6543, 0.6129], ["O", 0.7682, 0.7073, 0.2401], ["O", 0.5265, 0.7701, 0.2475], ["O", 0.0241, 0.8645, 0.8028], ["O", 0.9478, 0.6047, 0.4397], ["Al", 0.4167, 0.8202, 0.275], ["Al", 0.8396, 0.7925, 0.649], ["O", 0.5877, 0.7531, 0.4147], ["O", 0.1071, 0.6815, 0.6431], ["O", 0.8781, 0.944, 0.6104], ["O", 0.1845, 0.9142, 0.4625], ["Al", 0.8766, 0.8746, 0.8298], ["O", 0.93, 0.4638, 0.5758], ["Al", 0.4857, 0.0048, 0.6088], ["Al", 0.2838, 0.3087, 0.4506], ["Al", 0.9904, 0.3524, 0.5467], ["O", 0.2297, 0.2546, 0.5915], ["Al", 0.1419, 0.391, 0.363], ["O", 0.5278, 0.5809, 0.6092], ["O", 0.1678, 0.5057, 0.5653], ["Al", 0.8553, 0.4966, 0.6317], ["O", 0.2594, 0.6876, 0.4602], ["Al", 0.5452, 0.2773, 0.6645], ["O", 0.1228, 0.1228, 0.6707], ["O", 0.837, 0.3289, 0.3928], ["Al", 0.6416, 0.1025, 0.4562], ["O", 0.5045, 0.9256, 0.4565], ["Al", 0.0153, 0.0704, 0.4002], ["Hf", 0.1423, 0.3023, 0.7101], ["O", 0.3715, 0.1754, 0.2721], ["Hf", 0.3308, 0.4615, 0.5757], ["Al", 0.2651, 0.1809, 0.3265], ["Al", 0.9134, 0.4085, 0.744], ["Al", 0.2533, 0.5728, 0.7735], ["Al", 0.066, 0.0943, 0.6033], ["O", 0.8508, 0.1876, 0.2963], ["O", 0.1599, 0.7997, 0.38], ["Al", 0.6087, 0.1485, 0.7708], ["O", 0.67, 0.4014, 0.6199], ["Al", 0.7808, 0.5945, 0.2907], ["O", 0.3892, 0.9016, 0.5532], ["O", 0.4664, 0.9089, 0.3379], ["Al", 0.1021, 0.6232, 0.5793], ["Al", 0.2326, 0.9358, 0.5294], ["Al", 0.5509, 0.2976, 0.3872], ["O", 0.7008, 0.0605, 0.3946], ["O", 0.6058, 0.1815, 0.7011], ["O", 0.7975, 0.1902, 0.492], ["O", 0.9315, 0.2027, 0.6906], ["O", 0.4383, 0.1394, 0.6197], ["O", 0.2348, 0.7281, 0.2756], ["O", 0.6869, 0.7094, 0.6887], ["O", 0.6577, 0.6379, 0.3229], ["Hf", 0.4705, 0.5422, 0.6917], ["Al", 0.196, 0.9761, 0.3981], ["Al", 0.3035, 0.4608, 0.2741], ["Al", 0.6918, 0.7885, 0.7506], ["O", 0.7915, 0.9438, 0.7902], ["O", 0.9108, 0.5613, 0.7571], ["O", 0.0415, 0.4138, 0.4794], ["O", 0.7637, 0.7093, 0.7934], ["Al", 0.8996, 0.5059, 0.3793], ["O", 0.174, 0.4699, 0.2414], ["O", 0.4068, 0.6331, 0.5174], ["O", 0.9423, 0.8361, 0.7069], ["Al", 0.9174, 0.2783, 0.4413], ["H", 0.4247, 0.0139, 0.2188], ["H", 0.8038, 0.7265, 0.2045], ["H", 0.8712, 0.2393, 0.2641], ["H", 0.1821, 0.5622, 0.2411], ["H", 0.5501, 0.3066, 0.8134], ["H", 0.3228, 0.0214, 0.8305], ["H", 0.9569, 0.9157, 0.9164], ["H", 0.1256, 0.8912, 0.8182]]}, "structure_after_r2scan": {"lattice_angstrom": [[11.0, 0.0, 0.0], [-5.5, 9.526, 0.0], [0.0, 0.0, 25.47]], "sites_fractional": [["Mo", 0.1059, 0.6432, 0.0642], ["S", 0.772, 0.3097, 0.003], ["S", 0.7728, 0.3099, 0.1258], ["Mo", 0.2727, 0.9762, 0.0647], ["S", 0.9388, 0.6429, 0.0029], ["S", 0.9391, 0.643, 0.1257], ["Mo", 0.1057, 0.1434, 0.0646], ["S", 0.7711, 0.809, 0.0031], ["S", 0.7722, 0.8105, 0.125], ["Mo", 0.2719, 0.4764, 0.0645], ["S", 0.9395, 0.1434, 0.0029], ["S", 0.9391, 0.1438, 0.1257], ["Mo", 0.4395, 0.8097, 0.0645], ["S", 0.106, 0.4768, 0.0027], ["S", 0.1047, 0.4766, 0.1251], ["Mo", 0.4387, 0.3096, 0.065], ["S", 0.1064, 0.9767, 0.0033], ["S", 0.1054, 0.9761, 0.1257], ["Mo", 0.6048, 0.6424, 0.0646], ["S", 0.2727, 0.3099, 0.0034], ["S", 0.2716, 0.31, 0.1262], ["Mo", 0.7726, 0.9772, 0.0642], ["S", 0.4389, 0.6428, 0.0031], ["S", 0.4381, 0.6423, 0.1259], ["Mo", 0.6059, 0.1431, 0.0645], ["S", 0.2732, 0.8101, 0.0031], ["S", 0.2728, 0.8093, 0.1259], ["Mo", 0.7722, 0.4762, 0.0644], ["S", 0.439, 0.1433, 0.0035], ["S", 0.4393, 0.1426, 0.1262], ["Mo", 0.9388, 0.8096, 0.0642], ["S", 0.6049, 0.4758, 0.0033], ["S", 0.6062, 0.4763, 0.1259], ["Mo", 0.9391, 0.3101, 0.0641], ["S", 0.6058, 0.9765, 0.003], ["S", 0.6063, 0.9766, 0.1258], ["Al", 0.1371, 0.7359, 0.4547], ["O", 0.2505, 0.3683, 0.5072], ["Hf", 0.5139, 0.558, 0.3797], ["Al", 0.759, 0.1926, 0.3466], ["O", 0.472, 0.4807, 0.2465], ["Al", 0.246, 0.5221, 0.4823], ["O", 0.2934, 0.4549, 0.4156], ["Al", 0.4555, 0.0722, 0.3129], ["O", 0.2912, 0.4645, 0.6567], ["Al", 0.7735, 0.183, 0.6723], ["Al", 0.8757, 0.1071, 0.7516], ["O", 0.1099, 0.0297, 0.3484], ["O", 0.475, 0.3696, 0.442], ["O", 0.714, 0.0126, 0.708], ["O", 0.2386, 0.9521, 0.7157], ["Al", 0.137, 0.6839, 0.3292], ["O", 0.9447, 0.617, 0.3224], ["O", 0.0946, 0.4353, 0.7547], ["Al", 0.6035, 0.6658, 0.2609], ["Al", 0.3421, 0.1814, 0.5776], ["O", 0.705, 0.4285, 0.5095], ["O", 0.3643, 0.0995, 0.3668], ["O", 0.4752, 0.3706, 0.5518], ["Al", 0.519, 0.3581, 0.2738], ["O", 0.5295, 0.7356, 0.7418], ["O", 0.0249, 0.2366, 0.3972], ["O", 0.2176, 0.314, 0.3164], ["O", 0.8653, 0.385, 0.6796], ["Al", 0.1112, 0.0002, 0.7277], ["Al", 0.5329, 0.89, 0.7188], ["O", 0.7403, 0.6713, 0.4922], ["O", 0.6951, 0.433, 0.2661], ["O", 0.0954, 0.5192, 0.3602], ["Al", 0.4208, 0.7956, 0.5053], ["Hf", 0.6676, 0.5425, 0.5673], ["O", 0.1303, 0.7431, 0.5308], ["Al", 0.7456, 0.8297, 0.4695], ["O", 0.1942, 0.1421, 0.4315], ["O", 0.8128, 0.2343, 0.7739], ["O", 0.3872, 0.1282, 0.5186], ["O", 0.9211, 0.9397, 0.8916], ["O", 0.0584, 0.1352, 0.7645], ["Al", 0.8039, 0.0273, 0.5737], ["Al", 0.9357, 0.7252, 0.7632], ["O", 0.2843, 0.7347, 0.7411], ["O", 0.9723, 0.1872, 0.5731], ["O", 0.7122, 0.908, 0.5237], ["O", 0.614, 0.2154, 0.3362], ["Al", 0.3481, 0.8302, 0.8029], ["Al", 0.5276, 0.2901, 0.4956], ["O", 0.2845, 0.9378, 0.8331], ["O", 0.4653, 0.9949, 0.2516], ["Al", 0.2495, 0.8159, 0.6867], ["O", 0.692, 0.0862, 0.609], ["O", 0.3334, 0.4664, 0.7538], ["Al", 0.7856, 0.5554, 0.4604], ["O", 0.5809, 0.2109, 0.4447], ["O", 0.5128, 0.967, 0.7781], ["O", 0.4349, 0.8906, 0.6632], ["O", 0.533, 0.2067, 0.8122], ["O", 0.1715, 0.0105, 0.5769], ["O", 0.7216, 0.4807, 0.3963], ["O", 0.3974, 0.5834, 0.3284], ["Al", 0.561, 0.8904, 0.3944], ["O", 0.8915, 0.939, 0.4328], ["O", 0.471, 0.3636, 0.3436], ["O", 0.4918, 0.3761, 0.6978], ["O", 0.3107, 0.675, 0.8327], ["O", 0.8499, 0.6545, 0.6133], ["O", 0.7813, 0.7095, 0.2403], ["O", 0.5381, 0.7725, 0.2482], ["O", 0.0546, 0.8932, 0.7968], ["O", 0.9585, 0.6068, 0.4407], ["Al", 0.428, 0.8226, 0.2759], ["Al", 0.853, 0.7929, 0.6508], ["O", 0.5995, 0.7559, 0.4156], ["O", 0.1292, 0.6913, 0.6429], ["O", 0.8894, 0.946, 0.6133], ["O", 0.1942, 0.9171, 0.4635], ["Al", 0.9086, 0.8984, 0.8271], ["O", 0.9408, 0.4659, 0.577], ["Al", 0.499, 0.0092, 0.6092], ["Al", 0.2946, 0.3107, 0.4525], ["Al", 0.9983, 0.3524, 0.5471], ["O", 0.2412, 0.2574, 0.5959], ["Al", 0.1579, 0.3972, 0.3647], ["O", 0.5391, 0.5858, 0.6108], ["O", 0.1778, 0.5079, 0.5652], ["Al", 0.8597, 0.4949, 0.6314], ["O", 0.2697, 0.689, 0.4615], ["Al", 0.5527, 0.2791, 0.6653], ["O", 0.1338, 0.1208, 0.6755], ["O", 0.8489, 0.3316, 0.3922], ["Al", 0.6518, 0.1043, 0.4582], ["O", 0.5156, 0.9268, 0.4578], ["Al", 0.0261, 0.0741, 0.4003], ["Hf", 0.155, 0.3044, 0.7122], ["O", 0.3821, 0.1788, 0.2734], ["Hf", 0.3404, 0.4644, 0.5781], ["Al", 0.2751, 0.1841, 0.3275], ["Al", 0.9277, 0.4157, 0.7459], ["Al", 0.2629, 0.5748, 0.7755], ["Al", 0.0781, 0.0953, 0.6075], ["O", 0.8504, 0.1753, 0.2965], ["O", 0.171, 0.8024, 0.3809], ["Al", 0.6219, 0.154, 0.7709], ["O", 0.6763, 0.4019, 0.6202], ["Al", 0.7927, 0.5977, 0.2918], ["O", 0.4006, 0.9051, 0.5541], ["O", 0.4779, 0.9113, 0.3387], ["Al", 0.1133, 0.6262, 0.5802], ["Al", 0.2419, 0.9383, 0.5305], ["Al", 0.5608, 0.2987, 0.3884], ["O", 0.711, 0.0632, 0.3964], ["O", 0.6184, 0.1882, 0.702], ["O", 0.8095, 0.196, 0.4926], ["O", 0.9477, 0.2134, 0.6907], ["O", 0.4489, 0.1411, 0.6205], ["O", 0.2461, 0.7298, 0.2764], ["O", 0.7022, 0.7084, 0.692], ["O", 0.668, 0.6405, 0.3234], ["Hf", 0.4827, 0.547, 0.6934], ["Al", 0.2067, 0.9785, 0.3991], ["Al", 0.3159, 0.465, 0.2738], ["Al", 0.7067, 0.786, 0.7545], ["O", 0.8041, 0.9493, 0.7892], ["O", 0.9308, 0.5696, 0.7619], ["O", 0.053, 0.415, 0.4801], ["O", 0.7912, 0.7219, 0.797], ["Al", 0.9096, 0.5087, 0.38], ["O", 0.1973, 0.479, 0.2357], ["O", 0.4182, 0.6361, 0.5192], ["O", 0.9615, 0.835, 0.706], ["Al", 0.9287, 0.2818, 0.4414], ["H", 0.4278, 0.0145, 0.2206], ["H", 0.8161, 0.7235, 0.2049], ["H", 0.8652, 0.2159, 0.2622], ["H", 0.1974, 0.5671, 0.239], ["H", 0.553, 0.3015, 0.8163], ["H", 0.354, 0.0379, 0.8285], ["H", 0.9949, 0.9475, 0.9138], ["H", 0.186, 0.9206, 0.8203]]}, "definitions": "The barrier for holes is the channel's valence edge less the insulator's, and that for electrons is the insulator's conduction edge less the channel's. By our own rule, the glass's valence edge passes over one filled level for every 20 anions, which in oxides usually puts it 0.2 to 0.7 eV under the highest, and with nitrogen can put it further. Its conduction edge passes over up to as many empty levels that are spread over fewer than ten atoms.", "run_times": ["r²SCAN and HSE06 on the channel in our DFT code, 2 runs (3 to 12 atoms): 8 to 30 s each on 16 vCPUs (AMD EPYC, Intel Xeon).", "melt, quench and vibrations of the glass with PET-MAD, 6 runs (120 atoms): 1,011 to 3,952 s each on 4 vCPUs (AMD EPYC, Intel Xeon).", "r²SCAN relaxation of the glass in our DFT code, 6 runs (120 atoms): 106 to 282 s each on 16 vCPUs (AMD EPYC, Intel Xeon).", "levels of the glass in our DFT code, once with HSE06 and twice with dielectric-dependent PBE0, 6 runs (120 atoms): 231 to 403 s each on 16 vCPUs (AMD EPYC, Intel Xeon).", "melt and quench of the film with PET-MAD, 16 runs (142 atoms): 1,057 to 2,315 s each on 4 vCPUs (AMD EPYC, Intel Xeon).", "relaxation of the sheet on the film with PET-MAD and D3, 16 runs (178 atoms): 327 to 498 s each on 4 vCPUs (Intel Xeon).", "r²SCAN+rVV10 relaxation of the stack in our DFT code, 16 runs (178 atoms): 44 to 148 s each on 16 vCPUs (AMD EPYC, Intel Xeon)."]}